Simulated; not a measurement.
{"formula": "La4Bi2O9", "space_group": "P1", "property": "Seebeck coefficient against doping and temperature", "of": {"carriers": "holes"}, "method": {"name": "Boltzmann equation at a constant relaxation time, on r²SCAN's bands with spin–orbit coupling", "program": "The DFT code and BoltzTraP2 26.3.1", "known_error": "In our only tests with gaps over 1 eV in r²SCAN, on three oxides and TiCoSb, whose gaps reach 2.2 eV, it fell short of all 14 measured coefficients, typically by a third. Our checks add no k-points between the lines that a note describes, so a value can occasionally be off by several times what they show, above all where many bands cross near an edge, as in a supercell."}, "notes": ["Each mass is that of one parabolic band with as many holes and the same conductivity or Seebeck coefficient.", "While one sign of carrier conducts, the coefficient depends on how the relaxation time changes with energy, and not on its length. The second set of values has scattering in proportion to the density of states, which in doped crystals missed measurements by more, nearly always falling short, and sometimes had the wrong sign.", "The highest power factor is sought among the dopings of 10¹⁷ to 10²¹ per cm³ that give the coefficient the carriers' own sign, and leave the Fermi level within 0.5 eV of the gap.", "Doping only moves the Fermi level in the static crystal's bands, which is crude at 10²¹ per cm³. Phonon drag and polarons are left out, and whether the crystal can be so doped or so heated isn't calculated.", "The remaining notes are on the crystal's structure and ground state.", "With spin–orbit coupling a gap in r²SCAN is usually too narrow, so it needn't be nearer the real one than the gap without."], "caution": "Some of these results are doubtful; see the notes after them.", "values": {"net_doping_per_cm3": [1e+18, 1e+19, 1e+20, 1e+21], "seebeck_coefficient_microvolt_per_K": {"300 K": [680, 481, 283, 89], "600 K": [732, 533, 335, 136], "900 K": [760, 561, 362, 162]}, "seebeck_coefficient_with_scattering_by_density_of_states_microvolt_per_K": {"300 K": [671, 472, 274, 76], "600 K": [719, 520, 322, 122], "900 K": [747, 548, 350, 150]}, "seebeck_coefficient_by_axis_microvolt_per_K": {"best conducting": {"300 K": [672, 474, 275, 77], "600 K": [716, 518, 319, 116], "900 K": [741, 543, 344, 142]}, "second": {"300 K": [702, 504, 305, 115], "600 K": [763, 565, 366, 167], "900 K": [788, 589, 391, 189]}, "third": {"300 K": [634, 436, 241, 82], "600 K": [724, 526, 330, 152], "900 K": [793, 595, 398, 217]}}, "conductivity_over_relaxation_time_1e18_per_ohm_m_s": {"300 K": [0.0068, 0.068, 0.68, 6.4], "600 K": [0.006, 0.06, 0.6, 5.5], "900 K": [0.0052, 0.052, 0.51, 4.7]}, "conductivity_over_relaxation_time_by_axis_1e18_per_ohm_m_s": {"best conducting": {"300 K": [0.015, 0.15, 1.5, 13], "600 K": [0.012, 0.12, 1.2, 10], "900 K": [0.0094, 0.094, 0.93, 7.9]}, "second": {"300 K": [0.0054, 0.054, 0.55, 6.2], "600 K": [0.006, 0.06, 0.6, 6.3], "900 K": [0.0059, 0.059, 0.59, 5.9]}, "third": {"300 K": [0.0002, 0.002, 0.018, 0.13], "600 K": [0.00014, 0.0014, 0.014, 0.12], "900 K": [0.00013, 0.0013, 0.013, 0.12]}}, "fermi_level_below_the_valence_band_top_eV": {"300 K": [-0.15, -0.09, -0.03, 0.07], "600 K": [-0.34, -0.22, -0.1, 0.05], "900 K": [-0.55, -0.37, -0.19, 0.02]}, "conductivity_mass_in_electron_masses": {"300 K": [4.1, 4.1, 4.1, 4.4], "600 K": [4.7, 4.7, 4.7, 5.2], "900 K": [5.5, 5.5, 5.5, 6.1]}, "seebeck_mass_in_electron_masses": {"300 K": [4.2, 4.2, 4.1, 3.1], "600 K": [3.2, 3.2, 3.1, 2.7], "900 K": [2.6, 2.6, 2.6, 2.3]}, "highest_power_factor_over_relaxation_time_1e10_W_per_m_K2_s": {"300 K": 7.2, "600 K": 11, "900 K": 13}, "doping_at_that_power_factor_per_cm3": {"300 K": 4e+20, "600 K": 6e+20, "900 K": 7e+20}, "seebeck_coefficient_at_that_power_factor_microvolt_per_K": {"300 K": 174, "600 K": 182, "900 K": 189}, "gap_of_these_bands_eV": 2.76}, "structure": {"cell": {"a": 5.815, "b": 5.842, "c": 9.325, "alpha": 108.78, "beta": 93.94, "gamma": 92.45}, "sites": [["La", "1a", 0, 0, 0], ["La", "1a", 0.0092, 0.3597, 0.723], ["La", "1a", 0.0465, 0.6783, 0.3611], ["La", "1a", 0.5638, 0.4941, 0.0176], ["Bi", "1a", 0.4609, 0.8434, 0.7441], ["Bi", "1a", 0.6219, 0.0811, 0.3179], ["O", "1a", 0.1668, 0.598, 0.5796], ["O", "1a", 0.2702, 0.1703, 0.8591], ["O", "1a", 0.2928, 0.7077, 0.9003], ["O", "1a", 0.3832, 0.7468, 0.2599], ["O", "1a", 0.7608, 0.6578, 0.844], ["O", "1a", 0.7666, 0.1747, 0.8648], ["O", "1a", 0.8241, 0.8332, 0.1748], ["O", "1a", 0.837, 0.3302, 0.2028], ["O", "1a", 0.8519, 0.0498, 0.4926]], "relaxed_in": "r²SCAN", "starting_structure": "a calculated one from the Materials Project"}, "ground_state": {"method": "r²SCAN", "program": "dft", "energy_above_hull_meV_per_atom": 96, "magnetic_order": "none"}, "notes_on_the_results": {"notes": ["The bands have a gap of 2.76 eV, against a gap of 2.89 eV without spin–orbit coupling. r²SCAN puts empty f bands too low and filled ones too high, so these results would be unreliable if the narrow f bands of La lay near a band edge, which this calculation doesn't tell.", "Within 0.3 eV of their top, the valence bands have maxima at the zone-boundary point k = (0.5, −0.5, 0.5) (one valley) and at the zone-boundary point k = (0.5, −0.5, 0.5) (one valley, 0.27 eV lower). Here k is in the reciprocal axes of the conventional cell. Valleys with a barrier of under 15 meV between them count as one. Where two bands cross, the interpolation can make the crossing look like a valley.", "The sums count the calculated bands' states within 1.2 eV of the band edges, with BoltzTraP2's limit on the Fermi function's argument (fd._FD_XMAX) set to 60. For the second set, our script finds the mean squared velocity at each energy in bins of 0.005 meV, on up to eight randomly shifted k-meshes.", "BoltzTraP2 interpolated the bands from 801 k-points that symmetry leaves distinct, and misses further points near the edges by about 1 meV. The crystal's lattice planes lie up to 8.8 Å apart, so each k-point near a band edge was put on a line of 12 across the zone, at right angles to those planes. As a check, the sums were repeated with lines of half as many, and with a Fourier series that is smoother from one line to the next, each time with other random shifts. That changes the given tables of Seebeck coefficients and conductivities by 2% or less, with a coefficient's size taken as at least 86 μV/K and at most 500.", "The values without an axis are for grains of all orientations side by side. In so low a symmetry the axes are the conductivity's principal ones, which are found anew at each doping and temperature. It can conduct under 5% as well along the third as it does at best, so the coefficient there is of little use.", "The remaining notes are on the crystal's structure and ground state.", "The crystal's relaxation moved far from the starting structure.", "Without spin–orbit coupling, a wide gap in r²SCAN of an oxide of Bi is typically within about 10% of the measured edge of absorption."]}, "run_times": {"this_property": ["r²SCAN+SOC single point with band energies, 2 runs (15 atoms, 36 k-points): 71 s (bands at 76 k-points) and 2.5 min (bands at 212 k-points) on 16 vCPUs (AMD EPYC).", "r²SCAN+SOC single point with band energies, 3 runs (15 atoms, 36 k-points): from 2.6 min (bands at 186 k-points) to 3.2 min (bands at 187 k-points) on 16 vCPUs (Intel Xeon), summing to 8.9 min.", "BoltzTraP2, band interpolation and Boltzmann transport, 3 runs (15 atoms, 22 bands): from 29 s (801 irreducible k-points) to 35 s (402 irreducible k-points) on 4 vCPUs (AMD EPYC), summing to 97 s.", "BoltzTraP2, band interpolation and search for valleys (15 atoms, 22 bands, 248 irreducible k-points): 2 s on 4 vCPUs (AMD EPYC).", "Together these used 3.5 vCPU-hours."]}}